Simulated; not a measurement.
{"formula": "CsLiAc2O4", "space_group": "Cmcm", "property": "electric field gradients and quadrupole couplings", "method": {"name": "r²SCAN", "program": "dft", "known_error": "In our tests on 74 crystals, 83 quadrupole couplings of various elements lay typically 10% from the measured ones, and within 25% four times in five, though small ones can be far off."}, "notes": ["The gradients are for atoms at rest. Vzz is the tensor's principal value of largest size. A coupling is the size of eQVzz/h, for the isotope's tabulated quadrupole moment Q (Stone, IAEA, INDC(NDS)-0833, 2021). A site's number counts its element's sites in the structure's order.", "We haven't compared a gradient at Ac with measurement, so the known error doesn't cover it.", "The values leave out spin–orbit coupling.", "The remaining notes are on the crystal's structure and ground state.", "The gap in r²SCAN is typically 20 to 30% too narrow, by our tests.", "With spin–orbit coupling a gap in r²SCAN is usually too narrow, so it needn't be nearer the real one than the gap without."], "values": {"sites": {"Cs": {"Vzz_1e21_V_per_m2": 8.3, "asymmetry": 0.57, "isotope": "133Cs", "quadrupole_coupling_size_MHz": 0.689, "highest_NQR_line_MHz": 0.143}, "Li": {"Vzz_1e21_V_per_m2": -0.195, "asymmetry": 0.77, "Vzz_axis": "along c", "isotope": "7Li", "quadrupole_coupling_size_MHz": 0.188, "highest_NQR_line_MHz": 0.103}, "Ac": {"Vzz_1e21_V_per_m2": 15.0, "asymmetry": 0.79}, "O1": {"Vzz_1e21_V_per_m2": 2.32, "asymmetry": 0.55, "isotope": "17O", "quadrupole_coupling_size_MHz": 1.44, "highest_NQR_line_MHz": 0.41}, "O2": {"Vzz_1e21_V_per_m2": -3.84, "asymmetry": 0.22, "isotope": "17O", "quadrupole_coupling_size_MHz": 2.38, "highest_NQR_line_MHz": 0.707}, "O3": {"Vzz_1e21_V_per_m2": 1.26, "asymmetry": 0.08, "isotope": "17O", "quadrupole_coupling_size_MHz": 0.782, "highest_NQR_line_MHz": 0.234}}}, "structure": {"cell": {"a": 3.854, "b": 13.02, "c": 12.374}, "sites": [["Cs", "4c", 0, 0.1004, 0.25], ["Li", "4c", 0, 0.813, 0.25], ["Ac", "8f", 0, 0.3677, 0.0567], ["O", "4a", 0, 0, 0], ["O", "4c", 0, 0.3894, 0.25], ["O", "8f", 0, 0.2459, 0.6027]], "relaxed_in": "r²SCAN", "starting_structure": "a calculated one from the Alexandria database"}, "ground_state": {"method": "r²SCAN", "program": "dft", "energy_above_hull_meV_per_atom": 14, "magnetic_order": "none"}, "run_times": {"this_property": ["r²SCAN single point with electric field gradients (16 atoms, 180 k-points): 40 s on 4 vCPUs (Intel Xeon)."]}}